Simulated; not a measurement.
{"formula": "CaC2O2N2", "space_group": "R3c", "property": "effective masses", "method": {"name": "r²SCAN without spin–orbit coupling or phonons, as the bare bands' conductivity masses, averaged over each edge's carriers at 300 K", "program": "The DFT code and BoltzTraP2 26.3.1"}, "notes": ["A carrier's mass is the harmonic mean over directions.", "The distance to the next band is the least at one k-point, among the states within 0.1 eV of the edge.", "Coordinates of k are in the reciprocal axes of the conventional cell.", "The remaining notes are on the crystal's structure and ground state.", "The gap in r²SCAN is typically 20 to 30% too narrow, by our tests."], "caution": "Some of these results are doubtful; see the notes after them.", "values": {"electron_mass_mₑ": 3.3, "electron_masses_by_direction_mₑ": {"in the ab plane": 13, "along c": 1.3}, "electron_density_of_states_mass_mₑ": 9.2, "effective_density_of_conduction_states_at_300_K_per_cm3": 7e+20, "conduction_bottom_at": "zone-boundary point k = (0.5, 0.5, 0)", "distance_to_the_next_conduction_band_eV": 0.0, "hole_mass_mₑ": 3.6, "hole_masses_by_direction_mₑ": {"in the ab plane": 25, "along c": 1.3}, "hole_density_of_states_mass_mₑ": 9.6, "effective_density_of_valence_states_at_300_K_per_cm3": 7.5e+20, "valence_top_at": "Γ", "distance_to_the_next_valence_band_eV": 0.0}, "structure": {"cell": {"a": 11.503, "c": 12.074}, "sites": [["Ca", "18b", 0.0063, 0.3585, 0], ["C", "18b", 0.122, 0.0158, 0.1428], ["C", "18b", 0.1307, 0.0441, 0.883], ["O", "18b", 0.1261, 0.4242, 0.8152], ["O", "18b", 0.1663, 0.4086, 0.5448], ["N", "18b", 0.0165, 0.1263, 0.6417], ["N", "18b", 0.0461, 0.1353, 0.3842]], "relaxed_in": "r²SCAN", "starting_structure": "a calculated one from the Materials Project"}, "ground_state": {"method": "r²SCAN", "program": "dft", "energy_above_hull_meV_per_atom": 6, "magnetic_order": "none"}, "notes_on_the_results": {"notes": ["Two bands meet at the valence top."], "on_the_method": {"known_error": "We have no test on bands as narrow as its electrons' and holes', whose masses depend strongly on the functional, and whose real carriers often hop as small polarons."}}, "run_times": {"this_property": ["r²SCAN single point with band energies, 6 runs (42 atoms, 3×3×3 k-mesh): from 21 s (bands at 23 k-points) to 2.6 min (bands at 101 k-points) on 16 vCPUs, summing to 8.8 min.", "BoltzTraP2, band interpolation and Boltzmann transport (42 atoms, 8 bands, 484 irreducible k-points): 11 s on 4 vCPUs (AMD EPYC).", "Together these used 2.4 vCPU-hours."]}}